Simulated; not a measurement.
{"formula": "Ta5NbRu4", "space_group": "C2/m", "property": "electric field gradients and quadrupole couplings", "method": {"name": "r²SCAN", "program": "dft", "known_error": "In our tests on 74 crystals, 83 quadrupole couplings of various elements lay typically 10% from the measured ones, and within 25% four times in five, though small ones can be far off."}, "notes": ["The gradients are for atoms at rest. Vzz is the tensor's principal value of largest size. A coupling is the size of eQVzz/h, for the isotope's tabulated quadrupole moment Q (Stone, IAEA, INDC(NDS)-0833, 2021). A site's number counts its element's sites in the structure's order.", "Spin–orbit coupling is left out, which can move the gradients at and beside Ta. In our tests it moved some heavy elements' by next to nothing, and Bi's in Bi₂Se₃ by over half."], "caution": "Some of these results are doubtful; see the notes after them.", "values": {"sites": {"Ta1": {"Vzz_1e21_V_per_m2": 2.65, "asymmetry": 0.46, "isotope": "181Ta", "quadrupole_coupling_size_MHz": 203, "highest_NQR_line_MHz": 42.6}, "Ta2": {"Vzz_1e21_V_per_m2": 0.99, "asymmetry": 0.42, "isotope": "181Ta", "quadrupole_coupling_size_MHz": 75.9, "highest_NQR_line_MHz": 16.0}, "Ta3": {"Vzz_1e21_V_per_m2": 1.62, "asymmetry": 0.26, "isotope": "181Ta", "quadrupole_coupling_size_MHz": 124, "highest_NQR_line_MHz": 26.4}, "Nb": {"Vzz_1e21_V_per_m2": 0.65, "asymmetry": 0.16, "Vzz_axis": "along c (towards a neighbouring Ta)", "isotope": "93Nb", "quadrupole_coupling_size_MHz": 5.05, "highest_NQR_line_MHz": 0.84}, "Ru1": {"Vzz_1e21_V_per_m2": -3.94, "asymmetry": 0.0, "isotope": "101Ru", "quadrupole_coupling_size_MHz": 43.8, "highest_NQR_line_MHz": 13.1}, "Ru2": {"Vzz_1e21_V_per_m2": 4.4, "asymmetry": 0.02, "isotope": "101Ru", "quadrupole_coupling_size_MHz": 49.0, "highest_NQR_line_MHz": 14.7}}}, "structure": {"cell": {"a": 13.55, "b": 4.497, "c": 5.477, "beta": 105.66}, "sites": [["Ta", "2a", 0, 0, 0], ["Ta", "4i", 0.1997, 0, 0.2981], ["Ta", "4i", 0.401, 0, 0.1016], ["Nb", "2c", 0, 0, 0.5], ["Ru", "4i", 0.2038, 0, 0.8017], ["Ru", "4i", 0.3962, 0, 0.5907]], "relaxed_in": "r²SCAN", "starting_structure": "a calculated one from the Alexandria database"}, "ground_state": {"method": "r²SCAN", "program": "dft", "energy_above_hull_meV_per_atom": 55, "magnetic_order": "none"}, "notes_on_the_results": {"notes": ["At Nb, a coarser mesh of k-points changes the gradient by 6%.", "By Löwdin's projections, Nb's d orbitals hold 4.20 electrons, and dxy + dx²−y² − (dxz + dyz)/2 − dz² is −0.25, with z along the axis of Vzz. These counts move charge from anions to cations, so they compare only between sites with like neighbours, and to about 0.03 electron. A positive imbalance makes Vzz more positive, but uneven p orbitals, which aren't counted, often outweigh it.", "At Ta1, Ta2, Ta3, Ru1 and Ru2, a coarser mesh of k-points may change the gradient by up to a quarter, or by 0.04 × 10²¹ V/m² where it is small."]}, "run_times": {"this_property": ["r²SCAN single point with electric field gradients, 2 runs (10 atoms): 22 s (1,296 k-points) and 32 s (2,700 k-points) on 16 vCPUs (AMD EPYC).", "r²SCAN single point (10 atoms, 588 k-points): 17 s on 16 vCPUs (AMD EPYC).", "Together these used 19 vCPU-minutes."]}}